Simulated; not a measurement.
{"formula": "YbFe2O4", "space_group": "R-3m", "property": "relaxed structure and ground state", "method": {"name": "r²SCAN0", "program": "dft", "in_general": "The crystal is relaxed with density functional theory in a plane-wave PAW code, using r²SCAN0, a hybrid of r²SCAN with a quarter of exact exchange, with spin. DFT starts from a learned potential's guess (PET-MAD or PET-OMat) where that lies near the starting structure, and from the starting structure too where the guess goes far. A few collinear magnetic orders are tried wherever a moment survives, and the relaxation keeps the starting symmetry unless such an order lowers it. All this is at 0 K, for perfectly ordered crystals, without zero-point energy, spin–orbit coupling, a Hubbard U or long-range dispersion forces. Here r²SCAN relaxes each crystal first and searches its magnetic orders. r²SCAN0 then relaxes it again on a coarser k-mesh, and its energy is corrected to the usual mesh by the change that r²SCAN shows between the two. In HSE06, where we tested it, that leaves an error of about 2 meV per atom in an insulator, and up to 20 in a metal. Where both functionals give a crystal no moments and a gap of over 0.15 eV, and r²SCAN shows that the coarser mesh displaces its structure, that is corrected in the same way."}, "notes": ["Yb's 4f electrons are in the valence. Functionals often place such levels poorly, and we haven't tested r²SCAN0 on them.", "r²SCAN0 began from r²SCAN's result, and ran on a coarser k-mesh. Its energy is corrected to the usual mesh by the change that r²SCAN shows between the two, which in a metal leaves it uncertain by 5 to 20 meV per atom."], "structure": {"cell": {"a": 3.452, "c": 24.718}, "sites": [["Yb", "3a", 0, 0, 0], ["Fe", "6c", 0, 0, 0.2134], ["O", "6c", 0, 0, 0.1282], ["O", "6c", 0, 0, 0.2922]], "relaxed_in": "r²SCAN0", "starting_structure": "a measured one from the Crystallography Open Database", "before_relaxation": {"space_group": "R-3m", "cell": {"a": 3.455, "c": 25.054}, "sites": [["Yb", "3a", 0, 0, 0], ["Fe", "6c", 0, 0, 0.215], ["O", "6c", 0, 0, 0.1292], ["O", "6c", 0, 0, 0.2925]]}}, "values": {"volume_Å3_per_atom": 12.15, "density_g_per_cm3": 6.81, "formation_energy_eV_per_atom": -2.568, "band_gap_eV": 0.0, "magnetic_order": "ferromagnetic", "net_spin_moment_μB_per_formula_unit": 10.0, "largest_atomic_spin_moment_μB": 3.75}, "measured": ["Measured at an unlisted temperature: a = 3.455 Å and c = 25.054 Å (Kato et al., Zeitschrift für Kristallographie, 1975; COD 9008251). The relaxed volume is 1.5% smaller. In the measured cell, the relaxed fractional coordinates put every atom within 0.04 Å of its measured place."], "notes_on_the_results": {"notes": ["Relaxed YbFe₂O₄: space group R-3m, 7 atoms in the primitive cell, 12.15 Å³ per atom, 6.81 g/cm³", "Neighbours: Yb has 6 O at 2.24 Å [YbO₆ octahedron, angles 79 to 101°]. Fe has 5 O (1 at 1.95, 3 at 2.00 and 1 at 2.11 Å) [FeO₅ trigonal bipyramid]. O1 has 4 Fe (3 at 2.00 and 1 at 2.11 Å). O2 has 1 Fe at 1.95 Å and 3 Yb at 2.24 Å. The shortest Fe–Fe distance is 3.05 Å, Yb–Yb 3.45 Å and Yb–Fe 3.57 Å.", "Formation energy: −2.568 eV per atom, from fcc Yb (space group Fm-3m), ferromagnetic bcc Fe (space group Im-3m) and O₂ molecules.", "Magnetism: ferromagnetic, with a net moment of 10.00 μB per formula unit (μ₀M = 1.371 T). The moments within atomic spheres, whose radii are about 0.4 of each atom's shortest bond and so grow with it, are Yb 0.99, Fe 3.75, O1 0.31, O2 0.09 μB. r²SCAN puts a state with other moments lower, but this is the lowest that r²SCAN0 reached. In r²SCAN itself, the best order with opposed spins lies 35 meV per Yb or Fe atom below parallel spins.", "The d or f electrons can settle in several states. Started from orbitals that a U had ordered, they end 36 meV per atom lower than from the usual start, before r²SCAN0 moves any atom, and that state is given. The U itself isn't in the result.", "This state strains the crystal by up to 0.2% and shifts atoms by up to 0.01 Å, which is averaged out in the structure above. Before that averaging, Fe has 5 O at 1.95 to 2.11 Å.", "r²SCAN had relaxed the crystal to 12.18 Å³ per atom.", "Band gap (r²SCAN0): none, so it is a metal."]}, "run_times": {"this_calculation": ["r²SCAN single point, 16 runs: from 5 s (7 atoms, 338 k-points, light settings) to 7.0 min (14 atoms, 169 k-points, spin-polarised, light settings) on 4 vCPUs, summing to 24 min.", "r²SCAN single point, 8 runs (spin-polarised): from 38 s to 9.9 min (both of those: 14 atoms, 196 k-points, light settings) on 16 vCPUs, summing to 19 min.", "r²SCAN single point, 3 runs (14 atoms, 588 k-points, spin-polarised): 4.4 to 20 min each on 32 vCPUs, summing to 36 min.", "r²SCAN relaxation, 4 runs (spin-polarised): from 42 s (7 atoms, 578 k-points, 7 steps) to 22 min (14 atoms, 240 k-points, 8 steps) on 16 vCPUs (AMD EPYC), summing to 59 min.", "r²SCAN relaxation (14 atoms, 588 k-points, spin-polarised, 9 steps): 15 min on 32 vCPUs (AMD EPYC).", "r²SCAN relaxation, with its SCF unconverged, 4 runs (14 atoms, spin-polarised): from 92 s (240 k-points) to 2.5 min (588 k-points) on 16 vCPUs (AMD EPYC), summing to 7.4 min.", "r²SCAN+U single point, 14 runs: from 10 s (7 atoms, 338 k-points, light settings) to 10 min (14 atoms, 36 k-points, spin-polarised, light settings) on 4 vCPUs, summing to 40 min.", "r²SCAN+U single point, 7 runs (14 atoms, spin-polarised, light settings): from 55 s to 8.7 min (both of those: 196 k-points) on 16 vCPUs, summing to 28 min.", "r²SCAN+U single point (14 atoms, 588 k-points, spin-polarised): 12 min on 32 vCPUs (Intel Xeon).", "r²SCAN+U search for the lowest filling of the orbitals, 2 runs (spin-polarised, light settings): 60 s (7 atoms, 49 k-points) and 3.3 min (14 atoms, 18 k-points) on 4 vCPUs.", "r²SCAN+U single point, with its SCF unconverged (14 atoms, 588 k-points, spin-polarised): 7.1 min on 16 vCPUs (AMD EPYC).", "r²SCAN0 single point, 3 runs (spin-polarised): from 2.5 min (7 atoms, 200 k-points) to 26 min (14 atoms, 100 k-points) on 16 vCPUs, summing to 38 min.", "PBEsol+U single point, 4 runs (spin-polarised): from 28 s (7 atoms, 49 k-points) to 2.9 min (14 atoms, 25 k-points) on 4 vCPUs (Intel Xeon), summing to 6.1 min.", "PBEsol+U search for the lowest filling of the orbitals, 2 runs (spin-polarised, light settings): 3.3 min (7 atoms, 49 k-points) and 4.5 min (14 atoms, 25 k-points) on 4 vCPUs (Intel Xeon).", "r²SCAN0 single point, with its SCF unconverged, 2 runs (14 atoms, 100 k-points, spin-polarised): 2.6 to 3.2 min each on 16 vCPUs.", "r²SCAN0 relaxation (7 atoms, 200 k-points, spin-polarised, 6 steps): 19 min on 16 vCPUs (AMD EPYC).", "r²SCAN0 relaxation, with its SCF unconverged, 2 runs (14 atoms, 100 k-points, spin-polarised): 71 s to 6.3 min each on 16 vCPUs.", "Together these used 90 vCPU-hours."]}}